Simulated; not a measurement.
{"formula": "MgAg2In", "space_group": "Fm-3m", "property": "orbital make-up of the electronic states", "method": {"name": "r²SCAN, with Löwdin's projections of the states", "program": "our DFT code", "known_error": "In our tests on 61 crystals, our DFT code and VASP agreed within 0.05 eV on a centre and 1 point on a share nine times in ten, but another choice of orbitals often changes a share by 10 to 60% of itself, and typically moves a centre by 0.1 eV, or by 0.3 for an early metal's d and 0.7 for a metal's p."}, "notes": ["Our DFT code projects the states on free atoms' orbitals, made orthogonal by Löwdin's method, and our own script averages over energy, so counts and shares are approximate.", "A shell's centre is the mean energy of the middle 80% of its filled states, over all its element's atoms, and its marks are the means around their 10% and 90% points. Its count includes its share of the bonds, so a formally empty shell has one too.", "Energies are from the Fermi level, and states are counted down to −12 eV, or −17 for In 5s and In 5p. A shell may have gaps between its marks, so its centre is a mean and needn't be a level. Weight in a distant band can pull a mark far out, and the centre too.", "Densities of states are of both spins, and are converged to about 5%, except beside narrow peaks and in dips. Those at the Fermi level are averaged over about 0.1 eV, so beside a steep edge they take in its tail.", "The rest of the states lies in shells that aren't named, such as most elements' outer s, or in no orbital, as between the atoms. Most metals' empty p shells aren't projected on, so their neighbours' counts and shares take in part of that weight.", "These states are calculated without spin–orbit coupling, which would split In 5p."], "structure": {"cell": {"a": 6.69}, "sites": [["Mg", "4a", 0, 0, 0], ["Ag", "8c", 0.25, 0.25, 0.25], ["In", "4b", 0.5, 0.5, 0.5]], "relaxed_in": "r²SCAN", "starting_structure": "a calculated one from the Materials Project"}, "values": {"filled_shells": {"Ag 4d": {"electrons_per_atom": 9.8, "centre_eV": -5.61, "lower_mark_eV": -6.3, "upper_mark_eV": -4.8}, "In 5s": {"electrons_per_atom": 1.4, "centre_eV": -6.29, "lower_mark_eV": -8.5, "upper_mark_eV": -1.7}, "In 5p": {"electrons_per_atom": 3.2, "centre_eV": -3.13, "lower_mark_eV": -6.5, "upper_mark_eV": -0.6}}, "states_at_the_fermi_level_per_eV_per_atom": 0.2, "mean_states_per_eV_per_atom_in_ranges_from_the_fermi_level": {"−1.5 to 0 eV": 0.26, "−0.3 to 0 eV": 0.22, "0 to 0.3 eV": 0.19, "0 to 1.5 eV": 0.24}, "shares_at_the_fermi_level_percent": {"In 5p": 55, "Ag 4d": 8, "In 5s": 7, "the rest": 30}, "states_at_the_fermi_level_per_eV_per_atom_of_its_element": {"Ag 4d": 0.031, "In 5s": 0.059, "In 5p": 0.43}}, "ground_state": {"method": "r²SCAN", "program": "our DFT code", "energy_above_hull_meV_per_atom": 0, "magnetic_order": "none"}, "notes_on_the_results": {"notes": ["Within 1.5 eV of the Fermi level the density of states, per eV and atom and averaged over about 0.1 eV, is highest (0.33) at the upper end of that range. Within 1.5 eV of the Fermi level it is lowest (0.18) at +0.35 eV."]}, "run_times": {"this_property": ["Our DFT code, r²SCAN single point with density of states (4 atoms, 9×9×9 k-mesh, 17×17×17 k-mesh for the density of states): 5 s on 4 vCPUs (AMD EPYC)."]}}